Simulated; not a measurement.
{"material": "amorphous As₃₁Ge₁₂Sb₉Se₄₈", "family": "infrared chalcogenide glasses", "design": {"base": "Se", "second": "As", "second_percent": 31, "third": "Sb", "third_percent": 9, "fourth": "Ge", "fourth_percent": 12}, "nominal_atomic_percent": {"As": 31.0, "Ge": 12.0, "Sb": 9.0, "Se": 48.0}, "method": "One cell of this glass, which learned potentials quenched from the melt and DFT then relaxed. One cell's values scatter about the glass's. The melts were cooled under a load, which was chosen to bring six trial glasses near their measured densities. So fast a quench leaves more disorder than a real glass has, and the composition may really crystallise or unmix. VASP then calculated the cells in r²SCAN+rVV10 at one k-point, without spin. A cell counts as relaxed if no force is over 0.15 eV/Å. A learned potential proposes how the ions follow a strain or a field, and directions in which it slides are pinned. That can leave one cell's modulus a fifth too high. The moduli are Voigt's averages, an upper bound. Neighbours are counted within 0.4 Å of the sum of their covalent radii but not across four-membered rings, and their means are over the atoms. The mean bond length averages each kind of bond's median. The formation energy is from the elements' crystals and molecules, whose runs had their own cutoff and k-meshes, with no correction. The electrons' responses are plain r²SCAN's. The spectrum is of independent electrons on a finer mesh, with the empty bands raised by HSE06's shift. Tauc's line is fitted where α is 100,000 to 400,000 per cm. The index is at 1550 nm, from that spectrum alone. The index leaves out the defects' absorption, below the Tauc gap or under 0.25 eV in r²SCAN. A nearly gapless cell's index can be a fifth from the others'.", "check_against_measurements": {"summary": "Against measurements on chalcogenide films and glasses, this method's mean error, and its root-mean-square error in a change, were: density 3% low and 4% (32 cases, and 1 with no value); Young's modulus 14% low and 20% (32 cases); index 7% high and 11% (18 cases); dielectric constant κ 4% high and 24% (8 cases, and 2 with no value); Tauc gap 22% low and 29% (27 cases). Over amorphous materials of all sorts, they were 1% high and 2% for 50 bond lengths, and 1% high and 13% for 53 coordination numbers. Between like materials the Tauc gap did no better than predicting no change. There were too few cases to judge dielectric constant κ. No formation energy or thermal conductivity was compared.", "properties": {"density": {"bar": "met", "least_change_taken_as_resolved": "10%"}, "Young's modulus": {"bar": "missed, with an error in a change of 20%, against a bar of 13% and 44% for predicting no change", "least_change_taken_as_resolved": "22%"}, "refractive index": {"bar": "missed, with an error in a change of 11%, against a bar of 3.5% and 22% for predicting no change", "least_change_taken_as_resolved": "13%"}, "mean bond length": {"bar": "missed, with an error in a change of 2.7% among films, against a bar of 2% and 22% for predicting no change", "least_change_taken_as_resolved": "4%"}, "mean coordination number": {"bar": "missed, with an error in a change of 13% (15% among films), against a bar of 10% and 69% for predicting no change", "least_change_taken_as_resolved": "17%"}}, "failed": {"Tauc gap, between like materials": "an error in a change of 29%, against a bar of 9% and 24% for predicting no change"}}, "atoms_in_the_cell": {"As": 31, "Ge": 12, "Sb": 9, "Se": 48}, "density_g_per_cm3": 4.599, "youngs_modulus_gpa": 16.817, "mean_coordination": 2.66, "mean_bond_length_angstrom": 2.47, "formation_energy_ev_per_atom": -0.075, "static_dielectric_constant": 11.172, "refractive_index": 2.961, "tauc_gap_ev": 1.288, "bulk_modulus_gpa": 15.189, "shear_modulus_gpa": 6.392, "electronic_dielectric_constant": 8.187, "hse06_gap_between_levels_at_gamma_ev": 1.425, "failures": [], "structure_from_the_learned_potential": {"cubic_cell_side_angstrom": 14.224, "positions_angstrom": {"As": [[6.134, 2.535, 9.966], [0.396, 0.722, 10.073], [4.943, 0.895, 8.505], [0.823, 10.496, 3.088], [9.952, 4.174, 0.61], [4.535, 14.215, 5.034], [7.68, 4.954, 1.071], [6.661, 9.778, 13.707], [2.767, 8.131, 14.211], [10.857, 5.994, 2.023], [5.244, 7.83, 0.249], [6.724, 10.819, 10.461], [9.964, 2.714, 12.106], [9.85, 3.254, 8.588], [6.999, 13.653, 8.606], [9.445, 13.26, 13.37], [1.82, 3.459, 6.559], [4.147, 4.935, 4.553], [9.758, 13.017, 6.378], [11.404, 6.793, 7.882], [9.917, 1.279, 10.064], [13.172, 8.467, 7.299], [7.616, 0.687, 10.665], [10.344, 6.121, 5.746], [5.972, 0.412, 3.079], [5.008, 10.873, 12.222], [7.628, 8.843, 11.629], [4.641, 5.3, 7.01], [7.45, 3.782, 8.333], [13.319, 2.701, 9.122], [9.806, 8.504, 5.061]], "Ge": [[11.054, 0.454, 0.391], [0.203, 8.878, 12.043], [4.762, 4.324, 13.555], [13.167, 7.942, 4.868], [13.128, 0.411, 3.284], [2.392, 10.318, 1.148], [12.89, 1.425, 13.28], [10.067, 2.109, 1.932], [12.593, 7.333, 13.982], [0.834, 11.527, 9.391], [4.021, 12.96, 0.424], [10.145, 10.381, 8.299]], "Sb": [[0.888, 5.636, 7.715], [8.195, 2.036, 3.836], [7.311, 12.199, 3.098], [1.468, 4.036, 13.432], [5.978, 8.507, 5.029], [10.201, 9.719, 11.872], [9.89, 5.016, 10.645], [3.889, 11.678, 8.238], [1.266, 13.697, 5.501]], "Se": [[12.985, 13.132, 5.098], [8.287, 0.622, 6.973], [13.841, 13.356, 8.452], [10.123, 11.764, 10.219], [11.553, 9.041, 3.52], [7.448, 4.45, 3.432], [1.779, 10.203, 7.692], [13.9, 2.412, 6.711], [6.595, 6.635, 6.709], [4.665, 11.067, 1.73], [10.264, 7.488, 0.141], [12.506, 5.63, 4.849], [13.175, 5.74, 1.382], [1.081, 8.211, 3.917], [13.637, 9.466, 0.001], [12.483, 13.179, 1.535], [3.206, 4.541, 1.114], [1.176, 1.021, 3.403], [3.118, 6.936, 7.854], [2.452, 11.628, 4.371], [5.386, 6.406, 12.561], [13.309, 6.792, 11.801], [6.7, 3.091, 14.157], [5.303, 13.204, 12.686], [5.317, 9.619, 8.897], [4.222, 0.851, 1.507], [0.73, 1.769, 0.211], [7.801, 13.675, 0.828], [11.884, 2.438, 3.465], [3.471, 3.157, 11.963], [12.126, 10.584, 7.017], [0.865, 4.133, 9.893], [1.793, 12.303, 14.156], [13.104, 13.957, 11.648], [13.372, 10.364, 10.57], [9.589, 13.156, 3.981], [7.438, 5.538, 10.002], [12.293, 3.402, 12.083], [10.257, 11.132, 14.064], [9.655, 8.13, 8.848], [2.704, 12.369, 10.528], [5.85, 12.344, 5.629], [2.532, 8.693, 11.885], [1.725, 4.771, 4.521], [8.367, 11.124, 6.91], [8.056, 8.215, 3.425], [5.242, 1.911, 6.354], [4.342, 7.117, 3.59]]}}, "structure_relaxed_by_dft": {"cubic_cell_side_angstrom": 14.289, "positions_angstrom": {"As": [[6.2, 2.564, 9.984], [0.346, 0.739, 10.176], [5.041, 0.882, 8.498], [0.84, 10.593, 3.148], [10.117, 4.123, 0.652], [4.597, 0.11, 5.035], [7.843, 4.957, 0.942], [6.691, 9.788, 13.774], [2.725, 8.197, 14.242], [10.877, 6.02, 2.075], [5.201, 7.903, 0.254], [6.668, 10.807, 10.424], [10.028, 2.754, 12.188], [9.929, 3.19, 8.577], [7.129, 13.715, 8.676], [9.556, 13.375, 13.458], [1.865, 3.331, 6.524], [4.087, 4.884, 4.554], [9.852, 13.044, 6.365], [11.32, 6.8, 7.936], [9.981, 1.301, 10.152], [13.151, 8.419, 7.386], [7.68, 0.719, 10.724], [10.288, 6.119, 5.789], [5.993, 0.519, 3.023], [5.037, 10.894, 12.298], [7.608, 8.85, 11.652], [4.643, 5.342, 7.038], [7.521, 3.778, 8.332], [13.382, 2.756, 9.214], [9.739, 8.533, 5.12]], "Ge": [[11.202, 0.41, 0.492], [0.167, 8.95, 12.074], [4.821, 4.351, 13.632], [13.172, 7.94, 4.928], [13.252, 0.328, 3.392], [2.42, 10.358, 1.205], [13.01, 1.423, 13.42], [10.139, 2.058, 2.035], [12.644, 7.394, 14.053], [0.778, 11.61, 9.41], [4.034, 13.02, 0.411], [10.139, 10.409, 8.356]], "Sb": [[0.938, 5.524, 7.668], [8.127, 2.174, 3.868], [7.396, 12.396, 3.004], [1.496, 4.058, 13.535], [5.855, 8.491, 4.973], [10.14, 9.776, 11.943], [10.05, 4.996, 10.645], [3.872, 11.677, 8.205], [1.343, 13.713, 5.631]], "Se": [[13.146, 13.101, 5.204], [8.43, 0.613, 7.042], [13.803, 13.457, 8.548], [10.034, 11.811, 10.284], [11.541, 9.106, 3.644], [7.49, 4.572, 3.342], [1.676, 10.354, 7.619], [13.999, 2.337, 6.782], [6.605, 6.633, 6.602], [4.726, 11.137, 1.72], [10.309, 7.476, 0.114], [12.429, 5.62, 4.884], [13.227, 5.877, 1.467], [1.052, 8.316, 4.027], [13.664, 9.546, 14.26], [12.637, 13.187, 1.614], [3.265, 4.541, 1.137], [1.226, 0.991, 3.527], [3.058, 6.997, 7.736], [2.548, 11.701, 4.363], [5.546, 6.428, 12.691], [13.376, 6.825, 11.883], [6.765, 3.088, 14.21], [5.345, 13.23, 12.745], [5.172, 9.562, 8.959], [4.295, 0.917, 1.396], [0.791, 1.771, 0.257], [7.893, 13.953, 0.766], [11.962, 2.332, 3.591], [3.496, 3.244, 12.023], [12.146, 10.579, 7.103], [0.893, 4.137, 9.967], [1.796, 12.335, 14.265], [13.154, 14.016, 11.772], [13.387, 10.393, 10.564], [9.689, 13.257, 3.973], [7.615, 5.565, 9.983], [12.385, 3.383, 12.201], [10.138, 11.177, 14.157], [9.591, 8.167, 8.904], [2.696, 12.454, 10.48], [5.925, 12.52, 5.51], [2.51, 8.951, 11.969], [1.656, 4.849, 4.589], [8.428, 11.175, 6.877], [8.015, 8.317, 3.424], [5.454, 1.968, 6.392], [4.429, 6.96, 3.412]]}}, "run_times": ["melt and quench on a learned NEP in LAMMPS, and an anneal on PET-MAD-S 1.6, 6 runs (100 atoms): 1,123 to 1,173 s each on 4 vCPUs (AMD EPYC).", "r²SCAN+rVV10 relaxation in VASP, 6 runs (100 atoms): 500 to 1,314 s each on 16 vCPUs (AMD EPYC, Intel Xeon).", "r²SCAN response to a field in VASP, 4 runs (100 atoms): 933 to 2,833 s each on 16 vCPUs (AMD EPYC, Intel Xeon).", "r²SCAN+rVV10 force constants in VASP, 4 runs (100 atoms): 426 to 806 s each on 16 vCPUs (AMD EPYC).", "r²SCAN+rVV10 elastic constants in VASP, 6 runs (100 atoms): 738 to 1,277 s each on 16 vCPUs (AMD EPYC, Intel Xeon).", "HSE06 levels in VASP, 4 runs (100 atoms): 172 to 242 s each on 16 vCPUs (AMD EPYC, Intel Xeon).", "r²SCAN optical spectrum in VASP, 4 runs (100 atoms): 324 to 940 s each on 16 vCPUs (AMD EPYC, Intel Xeon)."]}